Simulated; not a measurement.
{"formula": "KLiBeF4", "space_group": "P6_3", "property": "relaxed structure and formation energy", "method": {"name": "r²SCAN", "program": "dft", "known_error": "On oxides and halides in our tests, it missed measured formation enthalpies by 0.07 eV per atom and volumes by 1% on average. Its competing phases and elements may have used any of our builds. Put on one zero, their energies agreed within 0.13 meV per atom in nine of ten, but about one magnetic run in fifty ended in another state."}, "notes": ["A learned potential took the relaxation's first steps, and DFT finished it. No distortion of lower symmetry was looked for, except any that an order of spins or orbitals brings, so the crystal may be unstable against one.", "The hull is built from a list of measured and predicted phases of these elements, in the same method. Most of those were relaxed by a learned potential and then loosely by DFT, which in a few left the potential's cell as it was.", "A label such as F1 counts that element's sites, in the structure's order.", "The formation energy is relative to bcc K, bcc Li, hcp Be and F₂ molecules.", "Our list of phases has no other structure of this formula, so none was compared.", "The gap of a halide in r²SCAN is typically 25 to 35% too narrow, by our tests."], "values": {"formation_energy_eV_per_atom": -3.332, "energy_above_hull_meV_per_atom": 0, "cohesive_energy_eV_per_atom": 4.72, "band_gap_eV": 7.81, "gap_is_direct": false, "least_direct_gap_eV": 7.88, "density_g_per_cm3": 2.32, "volume_Å3_per_atom": 13.39, "magnetic_order": "none", "dimensions_of_bonding": 3, "is_polar": true, "nearest_neighbours_Å": {"Be–F": 1.55, "Li–F": 1.82, "K–F": 2.78}, "neighbours": {"K": "9 F (3 at 2.78, 3 at 2.81 and 3 at 2.90 Å)", "Li": "4 F (1 at 1.82 and 3 at 1.83 Å) [LiF₄ tetrahedron, angles 104 to 114°]", "Be": "4 F at 1.55 Å [BeF₄ tetrahedron]", "F1": "1 Be at 1.55 Å, 1 Li at 1.82 Å and 3 K at 2.90 Å", "F2": "1 Be at 1.55 Å, 1 Li at 1.83 Å and 2 K at 2.78 and 2.81 Å"}, "shortest_distances_of_other_pairs_Å": {"Li–Be": 3.04, "K–Li": 3.35, "K–Be": 3.36}, "lowest_mixture_of_other_formulas": [{"formula": "K2LiBe2F7", "space_group": "P-42_1m", "share_of_atoms": 0.857, "formation_energy_eV_per_atom": -3.358, "structure_is_by_analogy": true}, {"formula": "LiF", "space_group": "Fm-3m", "share_of_atoms": 0.143, "formation_energy_eV_per_atom": -3.171, "structure_is_from": "the Materials Project"}], "energy_above_that_mixture_meV_per_atom": -1}, "structure": {"cell": {"a": 5.016, "c": 8.602}, "sites": [["K", "2a", 0, 0, 0], ["Li", "2b", "1/3", "2/3", 0.1949], ["Be", "2b", "1/3", "2/3", 0.8028], ["F", "2b", "1/3", "2/3", 0.9832], ["F", "6c", 0.0395, 0.6654, 0.7472]], "relaxed_in": "r²SCAN", "before_relaxation": {"source": "a calculated one from the Materials Project", "space_group": "P6_3", "cell": {"a": 5.015, "c": 8.571}, "sites": [["K", "2a", 0, 0, 0], ["Li", "2b", "1/3", "2/3", 0.1954], ["Be", "2b", "1/3", "2/3", 0.8024], ["F", "2b", "1/3", "2/3", 0.9835], ["F", "6c", 0.0389, 0.6655, 0.7464]]}}, "notes_on_the_results": {"notes": ["Through its 4 F, Li shares corners with 4 Be. Through its 4 F, Be shares corners with 4 Li. That count leaves out K.", "The relaxed crystal is itself among the listed phases, one from the Materials Project, and the Materials Project or the COD lists a sample in its space group.", "No moments survive from a start with parallel spins.", "The band gap is indirect, from a point near k = (0, 0, 0.4) to Γ. At their nearest, the two edges' k-points lie 0.29 Å⁻¹ apart. The least direct gap lies at a point near k = (0, 0, 0.07). Here k is in the reciprocal axes of the conventional cell."]}, "run_times": {"relaxation_and_ground_state": ["r²SCAN single point, 2 runs (14 atoms): 7 s (75 k-points, spin-polarised) and 14 s (320 k-points) on 4 vCPUs (AMD EPYC).", "r²SCAN relaxation (14 atoms, 75 k-points, 4 steps): 8 s on 4 vCPUs (AMD EPYC).", "r²SCAN single point with band energies, 3 runs (14 atoms, 75 k-points): from 8 s (bands at 9 k-points) to 16 s (bands at 60 k-points) on 4 vCPUs (AMD EPYC), summing to 32 s.", "Together these used 4.1 vCPU-minutes."]}}